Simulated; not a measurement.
{"formula": "KGaH2", "space_group": "Cmcm", "property": "refractive index and optical absorption", "method": {"name": "r²SCAN by independent particles, moved to HSE06's gap, without excitons, local fields, phonons or spin–orbit coupling", "program": "dft", "known_error": "In our tests on 54 crystals with direct gaps over 1.2 eV, it missed the refractive index measured below the gap by 3% on average, while Abbe numbers were about a quarter too high, and absorption near the edge was often only half the measured."}, "notes": ["The onsets share the error of HSE06's gap. In our tests on 150 semiconductors to which it gave 1 to 4 eV, HSE06 missed the measured gap by 0.3 eV on average, and was up to about 1 eV too narrow in ionic ones.", "Coordinates of k are in the reciprocal axes of the conventional cell.", "The remaining notes are on the crystal's structure and ground state.", "The gap in r²SCAN is typically 20 to 30% too narrow, by our tests."], "values": {"refractive_index_at_long_wavelengths": 2.23, "electronic_permittivity": 5.14, "refractive_index_at_589_nm": 2.91, "refractive_index_at_589_nm_by_polarisation": {"along a": 2.01, "along b": 2.08, "along c": 4.64}, "birefringence_at_long_wavelengths": 0.881, "birefringence_at_589_nm": 2.632, "abbe_number": null, "onset_of_direct_absorption_at_1_per_μm_eV": 1.81, "onset_above_band_gap_eV": 0.01, "onset_of_direct_absorption_at_10_per_μm_eV": 2.11, "direct_absorption_at_589_nm_per_μm": 9.3, "efficiency_of_an_ideal_solar_cell_0.5_μm_thick_by_direct_absorption_percent": 26.5}, "structure": {"cell": {"a": 5.39, "b": 11.803, "c": 4.522}, "sites": [["K", "4c", 0, 0.1478, 0.25], ["Ga", "4c", 0, 0.4511, 0.25], ["H", "8g", 0.2291, 0.3599, 0.25]], "relaxed_in": "r²SCAN", "starting_structure": "a calculated one from the Materials Cloud three-dimensional crystals database, as copied in the data set Massive Atomic Diversity"}, "ground_state": {"method": "r²SCAN", "program": "dft", "energy_above_hull_meV_per_atom": 0, "magnetic_order": "none"}, "notes_on_the_results": {"notes": ["Every transition is moved up by 0.34 eV, which makes the least direct gap 1.81 eV, as in HSE06. That is also its band gap, to within 0.02 eV.", "The transition across r²SCAN's least direct gap, at the zone-boundary point k = (0, 1, 0), is allowed: its Kane energy 2|p|²/m is 8.39 eV, as a mean over polarisations (0.00 along a, 0.00 along b and 25 along c).", "Some polarisation reaches 1 per μm at 1.81 eV, and at 3.99 eV all of them do, a spread of 2.19 eV. By axis, it is first reached at 3.99 eV along a, 3.21 eV along b and 1.81 eV along c.", "Up to 9 eV, the mean ε₂, smoothed, has peaks of 6.6 at 2.5 eV, 5.9 at 5.0 eV and 6.2 at 6.4 eV.", "Light of 589 nm lies above the direct gap, so the index there is the real part of a complex one, which we haven't tested and which can change fast with the wavelength. The mean index doesn't rise from 656 nm to 486, where it is 2.79 and 2.50, so it has no Abbe number.", "The mean indices, the absorption, its onsets and the efficiency are from n and k averaged over the three principal polarisations, whose permittivities are the eigenvalues of the complex tensor. The electronic permittivity is the mean of those eigenvalues in the static limit, and so needn't be the mean index squared. At 589 nm the three polarisations have indices of 2.01, 2.08 and 4.64, and coefficients 4πk/λ of 0.02, 0.03 and 28 per μm. Where the polarisations differ much, a real film or powder can be far from their mean, depending on its grains' size and orientation.", "Sunlight (AM1.5G) offers 19.7 mA/cm² above the band gap of 1.80 eV, of which a film 500 nm thick on a mirror, with no reflection at its front, absorbs 19.2. With only the radiative loss of a perfect absorber with that gap, a film's efficiency would be 26.5%."]}, "run_times": {"this_property": ["HSE06 single point with band energies (8 atoms, 90 k-points, bands at 4 k-points): 17 s on 16 vCPUs (AMD EPYC).", "r²SCAN single point with independent-particle optics, 2 runs (8 atoms, 120 k-points): 6 s (1 k-point for the optics, 12 empty bands) and 2.5 min (30 empty bands) on 4 vCPUs (AMD EPYC).", "Together these used 15 vCPU-minutes."]}}